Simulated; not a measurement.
{"formula": "MgV2O2F6", "space_group": "C2", "property": "Bader charges", "method": {"name": "r²SCAN+U (U = 1 eV on V), with Bader's analysis of the density", "program": "our DFT code", "known_error": "In our tests on over 100 crystals, our DFT code's and VASP's mean charges of an element differed by 0.01 e in the median, and by about 0.3 e at most, in perchlorates, where our DFT code's match a calculation with all the electrons."}, "notes": ["A Bader charge is not an oxidation state: in a salt it's usually smaller, and in an alloy it also counts how the atoms share the space.", "Our own script averages the atoms' charges, and gives any maximum of the density on a bond between two like atoms of a non-metal or metalloid to those atoms.", "The remaining notes are on the crystal's structure and ground state.", "In our tests on five chlorides and bromides, the gap in r²SCAN with a U was up to 1.5 eV too narrow. We have tested no fluoride, whose gap may be several eV too narrow.", "r²SCAN+U can choose the wrong magnetic order, or give one to a crystal that really has none.", "A U can give moments to a compound with one d electron that really has none, as it does the metal SrVO₃, and VO₂, whose ions really pair."], "caution": "The crystal's structure or ground state is in some doubt; see the notes after the results.", "structure": {"cell": {"a": 13.388, "b": 4.59, "c": 4.718, "beta": 106.05}, "sites": [["Mg", "2a", 0, 0, 0], ["V", "4c", 0.196, 0.4892, 0.2331], ["O", "4c", 0.2049, 0.2578, 0.5045], ["F", "4c", 0.0852, 0.7399, 0.273], ["F", "4c", 0.0919, 0.2909, 0.9334], ["F", "4c", 0.2015, 0.7887, 0.9177]], "relaxed_in": "r²SCAN+U (U = 1 eV on V)", "starting_structure": "a calculated one from the Materials Project"}, "values": {"mean_charges_e": {"Mg": 1.8, "V": 2.29, "O": -0.9, "F": -0.76}, "mean_basin_volumes_Å3": {"Mg": 5.4, "V": 7.0, "O": 13.8, "F": 14.8}}, "ground_state": {"method": "r²SCAN+U", "program": "our DFT code", "energy_above_hull_meV_per_atom": 90, "magnetic_order": "ferromagnetic", "kind_of_order_is_decided_in_this_method": false}, "notes_on_the_results": {"notes": ["The basins leave out 3% of the cell, where the density is under 0.001 electrons per bohr³.", "The remaining notes are on the crystal's structure and ground state.", "Another structure of this formula, one from the Materials Project in space group P1, lies 28 meV per atom below the crystal.", "The magnetic order is undecided, since the lowest states are too close to rank with confidence."]}, "run_times": {"this_property": ["Our DFT code, r²SCAN+U single point with Bader charges (11 atoms, 288 k-points, spin-polarised): 41 s on 16 vCPUs (Intel Xeon)."]}}